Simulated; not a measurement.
{"formula": "Sr4AlTaO8", "space_group": "Cmmm", "property": "vacancy", "of": {"defect": "Sr vacancy", "site": ["Sr", "4j", 0, 0.1448, 0.5], "charge": 0}, "method": {"name": "r²SCAN supercell, relaxed in a fixed cell", "program": "dft", "known_error": "In 25 pure metals the vacancy's energy was 0.3 eV from the measured one on average and up to 1.1 eV off, and five vacancies other than O's in compounds with a gap were 0.2 to 1.1 eV too low; no alloy or metallic compound was checked, and of magnetic compounds only two oxides, whose O vacancies were 0.3 and 0.9 eV too high."}, "notes": ["It is in a supercell of 84 atoms that repeats every 10.9 Å.", "In the compound the chemical potential of Sr is at most its element's, and wherever it is lower, the vacancy costs less by as much.", "Only the neutral defect was calculated, though in a crystal with a gap a charged one may cost less.", "An element's sites are numbered in the order in which the structure lists them.", "The values leave out spin–orbit coupling.", "The remaining notes are on the crystal's structure and ground state.", "In a wide-gap oxide of Ti, V, Nb, Ta, Mo or W, the gap in r²SCAN is typically 0 to 15% below the measured edge of absorption, by our tests."], "caution": "Some of these results are doubtful; see the notes after them.", "structure": {"cell": {"a": 5.476, "b": 12.657, "c": 5.464}, "sites": [["Sr", "4i", 0, 0.3502, 0], ["Sr", "4j", 0, 0.1448, 0.5], ["Al", "2a", 0, 0, 0], ["Ta", "2c", 0.5, 0, 0.5], ["O", "4i", 0, 0.1555, 0], ["O", "4j", 0, 0.3405, 0.5], ["O", "8o", 0.2461, 0, 0.2469]], "relaxed_in": "r²SCAN", "starting_structure": "a guess, made by putting other elements into another crystal's structure, and relaxing or resizing it with learned potentials"}, "values": {"formation_energy_with_its_atom_put_in_its_element_eV": 8.14, "the_same_with_no_atom_moved_eV": 9.63, "element_as": "fcc Sr (space group Fm-3m, ferromagnetic in r²SCAN, unlike the real metal; the moments lower that metal by about 8 meV per Sr atom)", "change_of_net_moment_muB": null}, "ground_state": {"method": "r²SCAN", "program": "dft", "energy_above_hull_meV_per_atom": 0, "magnetic_order": "none"}, "notes_on_the_results": {"notes": ["Of the sites that DFT relaxed, the cheapest is Sr2.", "Relaxing moves the nearest atoms: 9 O by 0.03 to 0.20 Å outwards.", "It has no moment. A state with 2.0 μB lies 0.17 eV lower in this cell. It was set aside, since it lies higher once each has its estimated correction for band filling. That estimate is rough for such a vacancy, so its moment is unsure. The crystal's gap in r²SCAN is 3.93 eV, and the vacancy leaves 2.0 holes in the valence band or near it. Electrons or holes crowd the band of so small a cell, and an estimate of that, 0.62 eV, has been taken off the energy. Even so, the vacancy's energy can lie 0.5 eV from a lone one's.", "Many real oxides, nitrides and halides trap a hole on one or two anions beside a cation's vacancy, and a functional without exact exchange tends to spread it. So such a vacancy's empty levels may lie much deeper in the gap, and nothing here shows that it is a shallow acceptor.", "A learned potential (PET-OMat) gave DFT its first guesses, and found no other low minimum by pushing the atoms around this vacancy. Eight further starting structures for DFT had a new bond between two of the vacancy's anions. Those gave no clearly lower form. Also relaxed: Sr1 from its first guess, 0.33 eV higher (its largest move is O's 0.22 Å); Sr2 from a starting structure with bonded anions, 0.96 eV higher (its largest move is O's 0.92 Å and its shortest new contact is O–O at 1.52 Å); Sr1 from a starting structure with bonded anions, 1.28 eV higher (its largest move is O's 0.90 Å and its shortest new contact is O–O at 1.52 Å); Sr1 from a starting structure with bonded anions, 2.13 eV higher; Sr2 from a starting structure with bonded anions, 2.31 eV higher; Sr2 from a starting structure with bonded anions, 2.43 eV higher; Sr2 from a starting structure with bonded anions, 2.71 eV higher; Sr1 from a starting structure with bonded anions, 2.81 eV higher; Sr1 from a starting structure with bonded anions, 2.94 eV higher."]}, "run_times": {"this_property": ["The learned potential PET-OMat, relaxations of a supercell with a vacancy (83 atoms, 2 defect positions): 60 s on 16 vCPUs (Intel Xeon).", "r²SCAN relaxation in a fixed cell, 13 runs (8 k-points): from 26 s (83 atoms, 5 steps) to 99 s (83 atoms, spin-polarised, 12 steps) on 16 vCPUs (AMD EPYC), summing to 11 min.", "r²SCAN single point, 23 runs (83 atoms): from 19 s (8 k-points) to 52 s (8 k-points, spin-polarised) on 16 vCPUs (AMD EPYC), summing to 15 min.", "r²SCAN single point, 2 runs (14 atoms): 7 s (48 k-points) and 8 s (96 k-points) on 4 vCPUs (AMD EPYC).", "r²SCAN single point, 2 runs (83 atoms, 8 k-points, spin-polarised): 2.1 to 6.4 min each on 4 vCPUs (Intel Xeon).", "Together these used 7.8 vCPU-hours.", "Its runs, timed or not, include those on the perfect crystal, but not any shared ones behind its element's energy."]}}